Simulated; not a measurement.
{"formula": "Ca2EuTaO6", "space_group": "Pc", "property": "Mössbauer parameters", "of": {"nucleus": "151Eu"}, "method": {"name": "r²SCAN", "program": "dft", "known_error": "In our tests its isomer shifts missed 26 measured ones by 1.3 mm/s on average, of a range of 14."}, "notes": ["The parameters are for atoms at rest. Velocities are for the γ ray of 21.54 keV. The coupling is eQVzz, for the ground level's tabulated quadrupole moment Q of +903 mb (Stone, IAEA, INDC(NDS)-0833, 2021).", "The isomer shift is against EuF₃, from the density at the nucleus by a straight line that is fitted to the measured shifts of 26 sites. It spreads the shifts of Eu(II) about half as widely again as they are measured. For Eu(III) it has held only in oxides and a fluoride. Beside Cl and Br, r²SCAN left that ion partly divalent, and its shift 4 mm/s too low. We haven't compared this nucleus's calculated couplings with measured ones.", "Spin–orbit coupling is left out, which can move the gradients at and beside Eu and Ta. In our tests it moved some heavy elements' by next to nothing, and Bi's in Bi₂Se₃ by over half.", "The gradients are those of the magnetic state, whose order, uneven filling of the orbitals or slight distortion can give a site a gradient or an asymmetry that the structure's symmetry forbids.", "The line was fitted to shifts from −13.6 to +0.8 mm/s, so one outside that range may be further off.", "The remaining notes are on the crystal's structure and ground state.", "r²SCAN puts Eu's filled 4f levels too high, which narrows the gap of a compound of divalent Eu or closes it, and its volume can be 5% too small. It also binds trivalent Eu too weakly, by about 0.6 eV for each Eu atom beyond its usual error, in our test against measurement.", "Beside the open 4f shell of trivalent Ce, Eu or Yb, the gap in r²SCAN usually opens at the 4f levels, and was 4 to 8 times too narrow in our tests on five oxides.", "r²SCAN can choose the wrong magnetic order, or give one to a crystal that really has none."], "caution": "The crystal's structure or ground state is in some doubt; see the notes after the results.", "values": {"sites": {"Eu": {"isomer_shift_mm_per_s": 1.3, "quadrupole_coupling_mm_per_s": null}}}, "structure": {"cell": {"a": 5.584, "b": 5.866, "c": 9.789, "beta": 124.24}, "sites": [["Ca", "2a", 0, 0.1968, 0], ["Ca", "2a", 0.2291, 0.2463, 0.7461], ["Eu", "2a", 0.4505, 0.3131, 0.485], ["Ta", "2a", 0.73, 0.2432, 0.2486], ["O", "2a", 0.0839, 0.0684, 0.3117], ["O", "2a", 0.3921, 0.4222, 0.2016], ["O", "2a", 0.499, 0.044, 0.6752], ["O", "2a", 0.6236, 0.3107, 0.022], ["O", "2a", 0.8306, 0.186, 0.4781], ["O", "2a", 0.9903, 0.4811, 0.8279]], "relaxed_in": "r²SCAN", "starting_structure": "a guess, made by putting other elements into another crystal's structure, and relaxing or resizing it with learned potentials"}, "ground_state": {"method": "r²SCAN", "program": "dft", "energy_above_hull_meV_per_atom": 14, "magnetic_order": "ferromagnetic", "kind_of_order_is_decided_in_this_method": false}, "notes_on_the_results": {"notes": ["At Eu the calculation gives a quadrupole coupling eQVzz of −21.49 mm/s, from Vzz = −17.1 at 38° to its shortest bond (to O) and η = 0.80, with Vzz in 10²¹ V/m².", "No quadrupole coupling is given as a value, since the f shell isn't half full, and this calculation can't be relied on for which of its orbitals are filled.", "No hyperfine field is given, since in our tests at Eu and Gd its contact part was 3 to 8 times the whole measured field.", "The remaining notes are on the crystal's structure and ground state.", "Its Eu has a moment of about 6 μB, which marks it as trivalent, or nearly so. The real trivalent ion has no moment in its ground state, since its orbital moment, which is left out here, cancels its spin. r²SCAN also puts its one empty majority-spin 4f level at or just above the Fermi level, which closes any real gap or makes it far too narrow.", "The magnetic order is undecided, since the lowest states are too close to rank with confidence."]}, "run_times": {"this_property": ["r²SCAN single point with electric field gradients (20 atoms, 160 k-points, spin-polarised): 7.7 min on 16 vCPUs (Intel Xeon)."]}}